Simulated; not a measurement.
{"formula": "C18H12AuS12", "space_group": "P-1", "property": "Mössbauer parameters", "of": {"nucleus": "197Au"}, "method": {"name": "r²SCAN+rVV10", "program": "dft", "known_error": "Those of linear gold(I) were 11 to 38% too small, and those of square-planar gold(III) up to 1.9 mm/s off, most of all where the measured one is near zero. These runs use the DFT code's usual PAW data, as the ground state did."}, "notes": ["The hyperfine field rests on the calculated magnetic order, leaves out its orbital and dipolar parts, which can be as large, and isn't given as a value. It has hardly been tested at this nucleus, and may be several times off.", "Spin–orbit coupling is left out, which can move the gradients at and beside Au. In our tests it moved some heavy elements' by next to nothing, and Bi's in Bi₂Se₃ by over half.", "The gradients are those of the magnetic state, whose order, uneven filling of the orbitals or slight distortion can give a site a gradient or an asymmetry that the structure's symmetry forbids.", "The remaining notes are on the crystal's structure and ground state.", "Without a U, r²SCAN+rVV10 can turn an insulating salt or complex with moments into a metal."], "caution": "The crystal's structure or ground state is in some doubt; see the notes after the results.", "values": {"sites": {"Au": {"isomer_shift_mm_per_s": null, "quadrupole_splitting_mm_per_s": 2.18, "Vzz_1e21_V_per_m2": 19.1, "asymmetry": 0.69, "Vzz_axis": "at 89° to its shortest bond (to S)", "contact_hyperfine_field_T": null}}}, "structure": {"cell": {"a": 6.363, "b": 7.296, "c": 12.103, "alpha": 89.47, "beta": 83.35, "gamma": 76.66}, "sites": [["Au", "1a", 0, 0, 0], ["C", "2i", 0.107, 0.8848, 0.7442], ["C", "2i", 0.107, 0.4168, 0.8142], ["C", "2i", 0.2348, 0.4558, 0.9102], ["C", "2i", 0.2812, 0.3673, 0.7185], ["C", "2i", 0.3076, 0.8861, 0.7733], ["C", "2i", 0.3707, 0.7844, 0.566], ["C", "2i", 0.4608, 0.7259, 0.4602], ["C", "2i", 0.4794, 0.4217, 0.8642], ["C", "2i", 0.4798, 0.369, 0.7456], ["H", "2i", 0.0269, 0.3002, 0.8329], ["H", "2i", 0.0199, 0.4599, 0.2027], ["H", "2i", 0.1741, 0.6009, 0.9408], ["H", "2i", 0.2135, 0.3632, 0.9799], ["H", "2i", 0.4193, 0.6913, 0.0923], ["H", "2i", 0.4572, 0.4519, 0.128], ["S", "2i", 0.0933, 0.825, 0.6069], ["S", "2i", 0.1328, 0.0593, 0.1669], ["S", "2i", 0.261, 0.3089, 0.5825], ["S", "2i", 0.3035, 0.6879, 0.3577], ["S", "2i", 0.3568, 0.9421, 0.905], ["S", "2i", 0.4746, 0.1734, 0.3316]], "relaxed_in": "r²SCAN+rVV10", "starting_structure": "a measured one from the Crystallography Open Database"}, "ground_state": {"method": "r²SCAN+rVV10", "program": "dft", "energy_above_hull_meV_per_atom": 200, "magnetic_order": "ferromagnetic", "kind_of_order_is_decided_in_this_method": false}, "notes_on_the_results": {"notes": ["The parameters are for atoms at rest. Velocities are for the γ ray of 77.3 keV. The splitting has the sign of eQVzz, for the ground level's tabulated quadrupole moment Q of +547 mb (Stone, IAEA, INDC(NDS)-0833, 2021).", "At Au the isomer shift comes out as +2.24 mm/s.", "At Au the calculation gives a contact hyperfine field of −31.1 T, counted as positive along the crystal's net spin moment.", "By Löwdin's projections in the DFT code, Au's d orbitals hold 9.39 electrons, and dxy + dx²−y² − (dxz + dyz)/2 − dz² is −0.42, with z along the axis of Vzz. These counts move charge from anions to cations, so they compare only between sites with like neighbours, and to about 0.03 electron. A positive imbalance makes Vzz more positive, but uneven p orbitals, which aren't counted, often outweigh it.", "The isomer shift is against a source in Pt, from the density at the nucleus by a straight line that is fitted to the measured shifts of 12 sites. It misses those by nearly a fifth of their range, so the shift isn't given as a value.", "The remaining notes are on the crystal's structure and ground state.", "The magnetic order is undecided, since no order with opposed spins was tried. DFT often gives a metal weak moments that the real one lacks, so this one's may not be real.", "The ground state's Fermi level lies about 0.5 eV below a gap of about 1.1 eV, with 3 holes between them for every 43 atoms."]}, "run_times": {"this_property": ["r²SCAN+rVV10 single point with electric field gradients (43 atoms, 196 k-points, spin-polarised): 82 s on 16 vCPUs (AMD EPYC).", "r²SCAN+rVV10 single point with electric field gradients on a coarser k-mesh as a check (43 atoms, 112 k-points, spin-polarised): 2.2 min on 16 vCPUs (Intel Xeon).", "r²SCAN+rVV10 single point (43 atoms, 168 k-points, spin-polarised): 3.1 min on 16 vCPUs (AMD EPYC).", "Together these used 1.8 vCPU-hours."]}}